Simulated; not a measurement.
{"formula": "C8H6Cl2LiN2O5", "space_group": "P-1", "property": "relaxed structure and formation energy", "method": {"name": "r²SCAN+rVV10", "program": "dft", "known_error": "On molecular and organic crystals with hydrogen in our tests, none with a Hubbard U, it put 14 formation energies 0.1 eV per atom below their measured enthalpies, and made volumes 5% too small, on average. Its competing phases and elements may have used any of our builds. Put on one zero, their energies agreed within 0.13 meV per atom in nine of ten, but about one magnetic run in fifty ended in another state."}, "notes": ["The hull is built from a list of measured and predicted phases of these elements, in the same method. Most of those were relaxed by a learned potential and then loosely by DFT, which in a few left the potential's cell as it was.", "The formation energy leaves out zero-point energy, which matters with so much hydrogen.", "The cohesive energy is relative to free atoms, and not to free molecules.", "An organic compound can lie far above the hull and still keep, since its bonds change only over high barriers.", "The groups are judged by their atoms' distances, and leave out bonds to metals.", "A label such as C1 counts that element's sites, in the structure's order.", "Our list of phases has no other structure of this formula, so none was compared."], "caution": "Some of these results are doubtful; see the notes after them.", "values": {"formation_energy_eV_per_atom": -0.539, "energy_above_hull_meV_per_atom": 311, "cohesive_energy_eV_per_atom": 4.86, "band_gap_eV": 0.9, "gap_is_direct": false, "least_direct_gap_eV": 0.91, "density_g_per_cm3": 1.72, "volume_Å3_per_atom": 11.61, "magnetic_order": "none", "covalent_groups_of_non_metals_per_formula_unit": {"C8Cl2N2O2": 1, "H2O": 3}, "dimensions_of_bonding": 0, "is_polar": false, "nearest_neighbours_Å": {"O–H": 0.97, "C–N": 1.16, "C–O": 1.23, "C–C": 1.37, "C–Cl": 1.7, "Li–O": 1.87}, "neighbours": {"Li": "4 O at 1.87 to 1.97 Å [LiO₄, with angles of 99 to 119°]", "C1 and C2": "2 C at 1.37 to 1.46 Å (122° apart) and 1 Cl at 1.70 Å", "C3 and C4": "1 O at 1.23 to 1.24 Å and 2 C at 1.45 to 1.46 Å", "C5 and C7": "3 C at 1.39 to 1.45 Å", "C6 and C8": "1 N at 1.16 Å and 1 C at 1.41 Å (N–C–C 176 to 177°)", "O1, O2 and O4": "2 H at 0.97 to 0.98 Å (103 to 108° apart) and 1 Li at 1.89 to 1.97 Å", "O3": "1 C at 1.23 Å and 1 Li at 1.87 Å", "O5": "1 C at 1.24 Å", "N1 and N2": "1 C at 1.16 Å", "H1, H2, H4 and H6": "1 O at 0.97 to 0.98 Å, facing 1 O at 1.84 to 1.91 Å (O–H···O 165 to 173°)", "H3 and H5": "1 O at 0.97 to 0.98 Å, facing 1 N at 1.88 to 1.89 Å (O–H···N 165 to 169°)", "Cl1 and Cl2": "1 C at 1.70 Å"}, "lowest_mixture_of_other_formulas": [{"formula": "NH4Cl", "space_group": "P-43m", "share_of_atoms": 0.333, "formation_energy_eV_per_atom": -0.706, "structure_is_from": "the Materials Project"}, {"formula": "CO2", "space_group": "Pa-3", "share_of_atoms": 0.24, "formation_energy_eV_per_atom": -1.384, "structure_is_from": "the Materials Project"}, {"formula": "C", "share_of_atoms": 0.219}, {"formula": "LiC3O3N3H3Cl", "space_group": "R3m", "share_of_atoms": 0.13, "formation_energy_eV_per_atom": -0.922}, {"formula": "Li2CO3", "space_group": "C2/c", "share_of_atoms": 0.042, "formation_energy_eV_per_atom": -2.05, "structure_is_from": "the Materials Project"}, {"formula": "LiCl", "space_group": "Fm-3m", "share_of_atoms": 0.037, "formation_energy_eV_per_atom": -2.126, "structure_is_from": "the Materials Project"}], "energy_above_that_mixture_meV_per_atom": 311}, "measured": ["Measured at 120 K: a = 7.877 Å, b = 7.974 Å, c = 10.401 Å, α = 94.30°, β = 106.28° and γ = 109.85° (CrystEngComm, 2017; COD 7227820). The relaxed volume is 3.8% smaller. In the measured cell, the relaxed fractional coordinates put every atom but H within 0.08 Å of its measured place, and every H within 0.13 Å. A measured place of H is often rough, above all where it was found with X-rays, which hardly see H and put it too near the atom that it is bonded to.", "Measured: volume 12.07 Å³/atom (120 K, diffraction)."], "structure": {"cell": {"a": 7.745, "b": 7.88, "c": 10.285, "alpha": 94.23, "beta": 106.7, "gamma": 109.37}, "sites": [["Li", "2i", 0.1489, 0.3182, 0.0084], ["C", "2i", 0.1282, 0.3397, 0.4033], ["C", "2i", 0.1711, 0.4045, 0.5401], ["C", "2i", 0.2416, 0.4369, 0.3213], ["C", "2i", 0.3309, 0.5767, 0.6138], ["C", "2i", 0.3939, 0.6129, 0.3912], ["C", "2i", 0.4259, 0.1458, 0.4017], ["C", "2i", 0.4358, 0.6794, 0.5304], ["C", "2i", 0.4874, 0.7127, 0.3063], ["O", "2i", 0.1269, 0.8362, 0.0576], ["O", "2i", 0.1943, 0.5391, 0.9393], ["O", "2i", 0.2066, 0.3744, 0.1991], ["O", "2i", 0.3197, 0.1804, 0.006], ["O", "2i", 0.3706, 0.6346, 0.7386], ["N", "2i", 0.3155, 0.0034, 0.3403], ["N", "2i", 0.4433, 0.2134, 0.7696], ["H", "2i", 0.1809, 0.9476, 0.023], ["H", "2i", 0.1826, 0.6487, 0.98], ["H", "2i", 0.1907, 0.8731, 0.1573], ["H", "2i", 0.2356, 0.5659, 0.86], ["H", "2i", 0.3766, 0.1903, 0.9322], ["H", "2i", 0.4266, 0.2342, 0.0929], ["Cl", "2i", 0.0353, 0.2892, 0.6321], ["Cl", "2i", 0.0628, 0.8566, 0.6825]], "relaxed_in": "r²SCAN+rVV10", "before_relaxation": {"source": "a measured one from the Crystallography Open Database", "space_group": "P-1", "cell": {"a": 7.877, "b": 7.974, "c": 10.401, "alpha": 94.3, "beta": 106.28, "gamma": 109.85}, "sites": [["Li", "2i", 0.1546, 0.3216, 0.013], ["C", "2i", 0.1352, 0.3449, 0.4044], ["C", "2i", 0.1761, 0.4074, 0.5389], ["C", "2i", 0.2483, 0.4425, 0.3236], ["C", "2i", 0.3347, 0.5779, 0.6135], ["C", "2i", 0.3998, 0.6151, 0.3946], ["C", "2i", 0.4197, 0.1437, 0.3995], ["C", "2i", 0.4408, 0.6797, 0.532], ["C", "2i", 0.4959, 0.7181, 0.3103], ["O", "2i", 0.1178, 0.8326, 0.0555], ["O", "2i", 0.1999, 0.5379, 0.9396], ["O", "2i", 0.212, 0.3839, 0.2016], ["O", "2i", 0.3206, 0.1839, 0.0077], ["O", "2i", 0.3717, 0.6344, 0.7367], ["N", "2i", 0.3122, 0.0034, 0.3406], ["N", "2i", 0.4353, 0.2076, 0.7635], ["H", "2i", 0.165, 0.937, 0.023], ["H", "2i", 0.173, 0.637, 0.969], ["H", "2i", 0.177, 0.861, 0.1481], ["H", "2i", 0.23, 0.551, 0.863], ["H", "2i", 0.37, 0.189, 0.937], ["H", "2i", 0.425, 0.232, 0.086], ["Cl", "2i", 0.0371, 0.2922, 0.6284], ["Cl", "2i", 0.0555, 0.85, 0.6817]]}}, "notes_on_the_results": {"notes": ["DFT reaches this structure both by itself and after a learned potential has taken the relaxation's first steps. No distortion of lower symmetry was looked for, except any that an order of spins or orbitals brings, so the crystal may be unstable against one.", "The strongest bonds, judged by their lengths, form separate LiC₈O₅N₂H₆Cl₂ groups, and the shortest contact between those is O–H at 1.84 Å. Between atoms other than H it is O–O at 2.80 Å.", "The formation energy is relative to bcc Li, graphite, O₂ molecules, N₂ molecules, H₂ molecules and Cl₂ molecules.", "No lower state came from starting with parallel spins.", "The band gap is indirect, from the zone-boundary point k = (0, 0.5, 0) to the zone-boundary point k = (0, 0, 0.5). The least direct gap lies at the zone-boundary point k = (0, 0.5, 0). Here k is in the reciprocal axes of the conventional cell.", "In our tests on crystals of molecules, so narrow a gap in r²SCAN+rVV10 was typically 25 to 40% narrower than HSE06's, which may itself be too narrow."]}, "run_times": {"relaxation_and_ground_state": ["The learned potential PET-MAD, first guess at the structure, which DFT may not use (48 atoms): 21 s on 4 vCPUs (Intel Xeon).", "r²SCAN+rVV10 single point, 6 runs (48 atoms): from 8 s (18 k-points, spin-polarised) to 28 s (48 k-points, spin-polarised, light settings) on 16 vCPUs, summing to 1.9 min.", "r²SCAN+rVV10 relaxation, 9 runs (48 atoms): from 10 s (18 k-points, 3 steps) to 2.4 min (48 k-points, spin-polarised, 12 steps) on 16 vCPUs, summing to 8.4 min.", "r²SCAN+rVV10 single point with band energies, 2 runs (48 atoms, 48 k-points): 23 s (bands at 68 k-points) and 69 s (bands at 179 k-points) on 16 vCPUs.", "Together these used 3.2 vCPU-hours."]}}